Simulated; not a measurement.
{"formula": "Na5CuO2S", "space_group": "P4/mmm", "property": "large polarons", "method": {"name": "r²SCAN, by Fröhlich's model and Feynman's solution of it, from the band masses, the Born charges and the vibrations at Γ", "program": "dft", "known_error": "In our tests on six simple semiconductors and halides, the electrons' coupling lay within 20% of the value that follows from measurements in five (listed by Devreese, arXiv:cond-mat/0004497) and was half of it in CuCl (whose measured phonon we took from memory), and holes, edges of d or f bands and compounds of Pb, Bi or Po weren't tested."}, "notes": ["Masses are in electron masses, at the polar phonons' energy from each band edge, and α is the Fröhlich coupling. The model leaves out short-range forces, which can trap a carrier whatever its α.", "The remaining notes are on the crystal's structure and ground state.", "r²SCAN puts Cu's and Ag's filled d levels too high, so such a compound's gap is typically 0.6 to 1.1 eV too narrow, and can close."], "values": {"electron_frohlich_coupling": 3.05, "electron_polaron_binding_meV": 106, "electron_polaron_mass_m_e": 1.2, "hole_frohlich_coupling": 7.79, "hole_polaron_binding_meV": null, "hole_polaron_mass_m_e": null, "mean_longitudinal_polar_phonon_meV": 33}, "structure": {"cell": {"a": 4.519, "c": 8.097}, "sites": [["Na", "1a", 0, 0, 0], ["Na", "4i", 0, 0.5, 0.2397], ["Cu", "1b", 0, 0, 0.5], ["O", "2g", 0, 0, 0.2797], ["S", "1c", 0.5, 0.5, 0]], "relaxed_in": "r²SCAN", "starting_structure": "a measured one from the Crystallography Open Database"}, "ground_state": {"method": "r²SCAN", "program": "dft", "energy_above_hull_meV_per_atom": 0, "magnetic_order": "none"}, "notes_on_the_results": {"notes": ["ε∞ is 3.20 and ε₀ is 8.02, and 1/ε∞ − 1/ε₀, as a mean over directions, is 0.188. The longitudinal polar modes that screen most lie between 23 and 51 meV.", "Electrons, at Γ: the conductivity mass is 0.61, and α uses ⟨√m⟩² = 0.61. Summed over the polar modes, α is 3.05, and with a mean phonon of 33 meV the length √(ħ/2mω) is 13.7 Å. The polaron is bound by 106 meV, and its mass is 1.2.", "Holes, at Z: the conductivity mass is 4.4, and α uses ⟨√m⟩² = 4.0, over 2 bands. Summed over the polar modes, α is 7.79, and with a mean phonon of 33 meV the length √(ħ/2mω) is 5.4 Å. The polaron is bound by 308 meV, and its mass is 220. With the band's anisotropy, the coupling is taken to add to the polaron's mass as α = 8.67 would in a round band. The bands' mixing, which is left out, would make the polaron heavier. By direction and band, the masses run from about 1.7 to 15 or more, so one mass stands for them only roughly. The polaron's binding and mass count as no value, since so strongly coupled a carrier may well trap itself and hop, which a large polaron's model doesn't describe. Another valley at X, 0.07 eV further from the gap, is left out."]}, "run_times": {"this_property": ["r²SCAN DFPT Γ-point phonons, permittivity and Born charges with their ground state (9 atoms, 100 k-points, further k-points of its own for the field's response): 20 s on 16 vCPUs (AMD EPYC).", "r²SCAN single point with band energies, 5 runs (9 atoms, 75 k-points): from 6 s (bands at 4 k-points) to 7 s (bands at 49 k-points) on 4 vCPUs (AMD EPYC), summing to 32 s.", "Together these used 7.5 vCPU-minutes."]}}